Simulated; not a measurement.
{"formula": "Pd14AgSb", "space_group": "P4/mmm", "property": "plasma frequency and Fermi velocity", "method": {"name": "r²SCAN", "program": "The DFT code and BoltzTraP2 26.3.1", "known_error": "In our tests on 28 metals, its plasma frequencies missed the measured ones by 13% in the median and were mostly too high, most of all in the magnets Fe and FeSn, at 1.7 and 2.6 times the measured."}, "notes": ["BoltzTraP2 interpolated the bands from 10115 irreducible k-points. The sums over the Fermi surface are at 300 K, without spin–orbit coupling. The plasma frequency is Drude's, unscreened. All electrons are taken to have one mean free path λ, which isn't calculated. Correlations that make electrons heavier are left out."], "structure": {"cell": {"a": 5.595, "c": 7.831}, "sites": [["Pd", "1a", 0, 0, 0], ["Pd", "1c", 0.5, 0.5, 0], ["Pd", "2e", 0, 0.5, 0.5], ["Pd", "2f", 0, 0.5, 0], ["Pd", "8r", 0.251, 0.251, 0.2486], ["Ag", "1b", 0, 0, 0.5], ["Sb", "1d", 0.5, 0.5, 0.5]], "relaxed_in": "r²SCAN", "starting_structure": "a calculated one from the Alexandria database"}, "values": {"plasma_frequency_eV": 3.83, "rms_fermi_velocity_1e5_m_per_s": 2.74, "resistivity_times_mean_free_path_1e-16_ohm_m2": 10.6, "lowest_plasma_frequency_eV": 3.58, "highest_plasma_frequency_eV": 3.95, "resistivity_times_mean_free_path_along_best_axis_1e-16_ohm_m2": 10.1, "resistivity_times_mean_free_path_along_worst_axis_1e-16_ohm_m2": 11.6}, "ground_state": {"method": "r²SCAN", "program": "dft", "energy_above_hull_meV_per_atom": 4, "magnetic_order": "none"}, "notes_on_the_results": {"notes": ["The plasma frequency is 3.95 eV in the ab plane and 3.58 along c, with a root mean square of 3.83. On their own k-mesh, these sums have 1.15 states per eV and atom at the Fermi level.", "The resistivity times λ is 10.1 × 10⁻¹⁶ Ω m² in the ab plane and 11.6 along c, with a harmonic mean of 10.6."]}, "run_times": {"this_property": ["r²SCAN single point with band energies, 39 runs (16 atoms, 245 k-points): from 17 s (bands at 40 k-points) to 86 s (bands at 524 k-points) on 16 vCPUs, summing to 32 min.", "BoltzTraP2, band interpolation and Boltzmann transport, 5 runs (16 atoms, 18 bands): from 5 s (224 irreducible k-points) to 22 s (1,404 irreducible k-points) on 4 vCPUs (AMD EPYC), summing to 47 s.", "BoltzTraP2, band interpolation and Boltzmann transport, 2 runs (16 atoms, 18 bands): 83 s (3,672 irreducible k-points) and 9.0 min (10,115 irreducible k-points) on 32 vCPUs.", "Together these used 14 vCPU-hours."]}}